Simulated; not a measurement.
{"formula": "Na4LiIO6", "space_group": "C2/m", "property": "electric field gradients and quadrupole couplings", "method": {"name": "r²SCAN", "program": "dft", "known_error": "In our tests on 74 crystals, 83 quadrupole couplings of various elements lay typically 10% from the measured ones, and within 25% four times in five, though small ones can be far off."}, "notes": ["The gradients are for atoms at rest. Vzz is the tensor's principal value of largest size. A coupling is the size of eQVzz/h, for the isotope's tabulated quadrupole moment Q (Stone, IAEA, INDC(NDS)-0833, 2021). A site's number counts its element's sites in the structure's order.", "Spin–orbit coupling is left out, which can move the gradients at and beside I. In our tests it moved some heavy elements' by next to nothing, and Bi's in Bi₂Se₃ by over half.", "The remaining notes are on the crystal's structure and ground state.", "The gap in r²SCAN is typically 20 to 30% too narrow, by our tests."], "values": {"sites": {"Na1": {"Vzz_1e21_V_per_m2": 1.01, "asymmetry": 0.13, "isotope": "23Na", "quadrupole_coupling_size_MHz": 2.55, "highest_NQR_line_MHz": 1.28}, "Na2": {"Vzz_1e21_V_per_m2": 1.51, "asymmetry": 0.52, "isotope": "23Na", "quadrupole_coupling_size_MHz": 3.81, "highest_NQR_line_MHz": 1.99}, "Li": {"Vzz_1e21_V_per_m2": 0.37, "asymmetry": 0.31, "isotope": "7Li", "quadrupole_coupling_size_MHz": 0.358, "highest_NQR_line_MHz": 0.182}, "I": {"Vzz_1e21_V_per_m2": -6.12, "asymmetry": 0.01, "Vzz_axis": "towards a neighbouring O", "isotope": "127I", "quadrupole_coupling_size_MHz": 102, "highest_NQR_line_MHz": 30.6}, "O1": {"Vzz_1e21_V_per_m2": 15.7, "asymmetry": 0.12, "isotope": "17O", "quadrupole_coupling_size_MHz": 9.72, "highest_NQR_line_MHz": 2.91}, "O2": {"Vzz_1e21_V_per_m2": 14.2, "asymmetry": 0.06, "isotope": "17O", "quadrupole_coupling_size_MHz": 8.77, "highest_NQR_line_MHz": 2.63}}}, "structure": {"cell": {"a": 5.749, "b": 9.649, "c": 5.657, "beta": 116.82}, "sites": [["Na", "4g", 0, 0.3236, 0], ["Na", "4h", 0, 0.1658, 0.5], ["Li", "2a", 0, 0, 0], ["I", "2d", 0, 0.5, 0.5], ["O", "4i", 0.3099, 0, 0.6949], ["O", "8j", 0.2296, 0.3631, 0.7334]], "relaxed_in": "r²SCAN", "starting_structure": "a calculated one, made by putting other elements into a structure from the Materials Project or the Crystallography Open Database and relaxing it with the learned potential PET-OMat"}, "ground_state": {"method": "r²SCAN", "program": "dft", "energy_above_hull_meV_per_atom": 5, "magnetic_order": "none"}, "notes_on_the_results": {"notes": ["By Löwdin's projections, I's p orbital along the axis of Vzz holds 0.84 electrons, and the two across it 0.85 each on average. These counts move charge from anions to cations, so they compare only between sites with like neighbours, and to about 0.03 electron. In our tests an imbalance of under 0.2 electron followed the gradient poorly."]}, "run_times": {"this_property": ["r²SCAN single point with electric field gradients (12 atoms, 256 k-points): 17 s on 4 vCPUs (Intel Xeon).", "r²SCAN single point (12 atoms, 256 k-points): 21 s on 4 vCPUs (Intel Xeon).", "Together these used 2.5 vCPU-minutes."]}}